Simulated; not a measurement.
{"material": "amorphous SiO₂/largely crystalline HfO₂ with an oxide layer of 75% Sc and 25% In", "family": "dipole layers between amorphous silica and largely crystalline hafnia", "design": {"dopant": "Sc", "codopant": "In", "share": 25}, "added_cations_1e14_per_cm2": {"In": 1.81, "Sc": 5.44}, "method": "Learned potentials made this structure. NEP89 quenched the two films, and PET-MAD relaxed them, and then, with every mass set to 25 u, melted the middle of the stack at 5000 K, held it at 3200 K for 4.5 ps, cooled it to 1400 K in 9 ps and then to 100 K, and relaxed it. r²SCAN at 500 eV (PAW, Γ point, dipole correction) then relaxed it for up to 12 steps, towards 0.12 eV/Å. Atoms tagged 0 stayed where the potentials put them, and those tagged 2 moved as one body. The undoped stacks' and crystalline oxides' values were calculated beforehand in the DFT code, with the same PAW files. A threshold shift is the vacuum step of a blank, which is the same stack with a layer of HfO₂, less this stack's.", "check_against_measurements": "This method missed its check: for six elements, differences between mean shifts were 0.32 V off, where 0.25 was allowed and predicting no change gives 0.44. That supports a large change's direction, and not its size. The other quantities are unchecked. No measured shift was compared for In. Measured with Sc alone, in other stacks: −0.05 V for a whole film of its oxide, with fixed charge taken out (Adachi et al., ECS Transactions 11(4), 157, 2007).", "limits": "There is no silicon channel, gate metal or fixed charge, and the layer was put at the interface by hand. The potentials have no explicit long-range electrostatics. PET-MAD's energies favour large dipoles more than r²SCAN's do, so it probably exaggerates differences between layers. The slab's free faces can set its gap. The melt's height is fixed by an assumed volume for each oxide, which the added thickness mostly repeats.", "note": "This is one small glass. Its step scatters from glass to glass by 0.6 to 1.2 V, depending on the layer, so only the mean of many is a prediction. A state's shares are as the DFT code divides it among the atoms, and another division would give other shares.", "zero_of_the_shifts": "The blank only adds HfO₂ to HfO₂, which should shift nothing, yet its vacuum step lies 0.26 ± 0.05 V from that of the stack with no layer, for an unknown cause. So the zero of these shifts is unsure by about that much, and those from the blank were mostly more negative than the measured ones. This layer's mean shift is negative from the blank and positive from the stack with no layer, so the calculation doesn't show which way it moves a threshold.", "threshold_shift_of_all_cells_V": {"mean": -0.006, "standard_error": 0.071, "cells": 124, "mean_from_the_stack_with_no_layer": 0.261}, "r2SCAN": {"vacuum_step_hafnia_less_silica_eV": -1.554, "slab_gap_eV": 3.701, "highest_filled_state_shares": {"O": 0.93, "Si": 0.01, "Hf": 0.01, "Sc": 0.04, "In": 0.02}, "lowest_empty_state_shares": {"O": 0.48, "Si": 0.03, "Hf": 0.13, "Sc": 0.15, "In": 0.22}, "threshold_shift_V": 0.638, "largest_force_left_eV_per_angstrom": 0.081, "dopants": {"In": {"effective_coordination_number": 4.91, "oxygen_bond_angstrom": 2.164, "share_of_its_oxygens_on_Si": 0.36, "share_of_its_oxygens_on_Hf": 0.64}, "Sc": {"effective_coordination_number": 4.76, "oxygen_bond_angstrom": 2.065, "share_of_its_oxygens_on_Si": 0.32, "share_of_its_oxygens_on_Hf": 0.77}}, "Si_O_Si_bridges": 44, "oxygens_on_one_Si": 9, "O_O_bonds": 0}, "structure_from_the_learned_potentials": {"cell_angstrom": [10.5, 10.5, 29.0], "elements": "O O O O O O O O O O Si O O Si O Si O Si Si Si O O Si O Si Si O O O O O O O O O Si Si Si Si O O O O Si Si Si Si O O O O O O Si O Si Si Si O Si Si O O O Si O O O O O O O O O Hf O O Hf O O O O Hf Hf O Hf Hf O O O O O O O Hf Hf Hf O O O Hf O O O O Hf O O O O O Hf Hf O O O O Hf O O O Hf Hf O O Hf Hf O O O Hf O Hf O O Hf Hf O Hf O Hf O O O O O Sc In Sc Sc O Sc O O In O O O O O Sc Sc O O", "tags": "11111101011001100110110011000111111010000000110010101101010001010100000021221212222211112112111112211221111222121222221121212211222221111121221111111111111111111111", "positions_angstrom": [[1.764, 4.658, 11.264], [4.145, 4.279, 12.423], [8.667, 9.809, 10.618], [0.655, 10.412, 10.975], [9.905, 3.86, 10.439], [1.958, 6.132, 15.768], [4.453, 9.65, 6.973], [9.458, 0.549, 12.802], [8.537, 1.467, 6.524], [9.488, 6.323, 11.307], [3.2, 5.29, 11.581], [7.376, 3.233, 5.212], [0.946, 4.693, 7.213], [4.722, 2.948, 13.168], [5.733, 0.034, 10.739], [6.876, 3.673, 9.135], [5.668, 2.308, 6.736], [5.279, 0.124, 12.337], [0.944, 3.425, 10.594], [7.638, 4.477, 6.252], [7.518, 4.74, 10.178], [6.972, 2.123, 9.632], [7.037, 1.801, 5.997], [3.736, 7.984, 9.032], [0.507, 0.861, 12.311], [10.041, 10.139, 9.788], [4.227, 7.091, 6.625], [0.634, 2.072, 6.805], [2.06, 8.692, 7.107], [9.002, 8.389, 12.857], [4.448, 1.593, 12.278], [3.828, 5.596, 10.126], [7.032, 10.34, 12.805], [0.931, 2.294, 11.728], [8.03, 5.928, 13.392], [10.15, 5.696, 7.237], [9.311, 6.745, 12.881], [1.544, 3.213, 7.543], [5.978, 0.838, 9.384], [6.539, 0.26, 5.62], [0.088, 8.867, 8.939], [5.784, 6.479, 8.602], [7.687, 3.846, 7.75], [4.573, 2.698, 7.862], [4.394, 7.81, 12.412], [4.709, 6.882, 9.725], [0.469, 8.68, 7.357], [9.09, 5.178, 6.112], [5.347, 7.43, 11.127], [5.279, 3.87, 8.777], [4.115, 9.4, 12.317], [10.352, 9.984, 6.581], [3.947, 2.787, 14.615], [8.504, 9.825, 12.241], [9.738, 0.863, 8.712], [0.561, 5.477, 15.243], [5.798, 6.813, 6.995], [9.087, 5.22, 10.194], [4.536, 1.378, 8.818], [9.944, 0.983, 7.111], [3.575, 8.362, 7.443], [5.143, 7.623, 13.858], [6.461, 5.6, 6.166], [1.303, 0.794, 13.736], [6.073, 9.755, 6.836], [5.13, 0.206, 14.139], [9.519, 5.755, 8.73], [6.605, 8.215, 6.684], [3.15, 3.108, 7.202], [6.627, 10.364, 8.252], [1.504, 2.949, 9.13], [10.481, 7.232, 6.84], [4.474, 1.223, 21.971], [9.732, 0.44, 16.457], [0.972, 7.944, 23.361], [0.97, 9.198, 21.778], [4.525, 0.057, 18.112], [6.221, 5.36, 22.26], [0.764, 2.575, 17.986], [0.974, 6.472, 21.973], [6.22, 3.985, 23.731], [7.968, 9.2, 21.778], [9.722, 5.361, 22.261], [4.474, 2.692, 23.362], [7.282, 8.205, 15.308], [0.981, 3.656, 19.74], [9.773, 1.138, 18.492], [9.937, 5.132, 19.827], [7.972, 6.475, 21.971], [7.89, 5.178, 18.2], [6.22, 2.623, 19.604], [0.975, 3.947, 21.781], [2.936, 8.082, 18.976], [6.239, 10.352, 20.158], [5.372, 9.063, 15.469], [1.024, 8.922, 19.596], [2.682, 1.184, 18.253], [2.724, 1.545, 23.788], [2.722, 3.986, 23.739], [9.707, 10.333, 20.125], [7.957, 3.729, 19.68], [9.717, 1.546, 23.788], [2.724, 6.796, 23.789], [6.146, 5.142, 20.081], [8.251, 2.553, 17.98], [6.123, 6.333, 18.156], [9.688, 7.841, 19.91], [6.221, 9.236, 23.736], [7.972, 1.228, 21.962], [4.472, 6.475, 21.969], [2.771, 10.32, 20.158], [9.72, 0.11, 22.262], [4.348, 3.877, 19.621], [6.221, 6.794, 23.788], [9.722, 6.796, 23.787], [4.478, 9.199, 21.776], [4.469, 3.948, 21.78], [2.722, 0.11, 22.261], [8.101, 7.83, 17.878], [9.699, 2.579, 20.061], [0.971, 1.223, 21.978], [4.503, 9.206, 19.668], [4.474, 7.944, 23.36], [7.937, 10.472, 18.31], [2.722, 9.237, 23.73], [7.972, 2.694, 23.357], [6.221, 1.333, 18.025], [4.297, 2.571, 17.876], [7.972, 3.952, 21.775], [6.226, 1.543, 23.785], [7.971, 7.945, 23.362], [9.72, 3.988, 23.732], [6.224, 0.108, 22.26], [2.633, 4.995, 20.104], [2.267, 1.348, 16.256], [9.636, 6.534, 18.295], [7.924, 9.004, 19.715], [2.696, 2.499, 19.804], [0.972, 2.696, 23.365], [4.547, 5.098, 17.983], [2.723, 5.358, 22.265], [9.717, 9.237, 23.733], [6.098, 7.847, 19.543], [6.379, 5.21, 16.062], [5.021, 7.656, 16.942], [0.683, 7.725, 17.851], [8.363, 9.473, 16.518], [7.117, 1.529, 14.569], [8.086, 3.924, 16.391], [4.733, 3.777, 16.292], [6.325, 2.608, 16.383], [6.687, 6.49, 14.568], [0.77, 3.889, 15.004], [8.833, 2.604, 15.123], [2.678, 7.676, 16.886], [3.336, 9.299, 15.615], [3.151, 6.746, 12.358], [6.296, 3.071, 13.468], [1.027, 10.457, 18.347], [9.826, 5.544, 16.408], [3.113, 0.668, 14.652], [0.366, 2.013, 15.466], [6.661, 0.05, 16.184], [0.032, 6.346, 13.896]]}, "structure_after_r2SCAN": {"cell_angstrom": [10.5, 10.5, 29.0], "elements": "O O O O O O O O O O Si O O Si O Si O Si Si Si O O Si O Si Si O O O O O O O O O Si Si Si Si O O O O Si Si Si Si O O O O O O Si O Si Si Si O Si Si O O O Si O O O O O O O O O Hf O O Hf O O O O Hf Hf O Hf Hf O O O O O O O Hf Hf Hf O O O Hf O O O O Hf O O O O O Hf Hf O O O O Hf O O O Hf Hf O O Hf Hf O O O Hf O Hf O O Hf Hf O Hf O Hf O O O O O Sc In Sc Sc O Sc O O In O O O O O Sc Sc O O", "tags": "11111101011001100110110011000111111010000000110010101101010001010100000021221212222211112112111112211221111222121222221121212211222221111121221111111111111111111111", "positions_angstrom": [[1.631, 4.646, 11.213], [4.042, 4.254, 12.291], [8.582, 9.745, 10.54], [0.565, 10.366, 10.95], [9.813, 3.807, 10.364], [1.924, 5.931, 15.656], [4.453, 9.65, 6.973], [9.302, 0.551, 12.684], [8.537, 1.467, 6.524], [9.465, 6.309, 11.27], [3.079, 5.264, 11.471], [7.376, 3.233, 5.212], [0.946, 4.693, 7.213], [4.586, 2.885, 12.99], [5.693, -0.022, 10.692], [6.876, 3.673, 9.135], [5.668, 2.308, 6.736], [5.106, 0.067, 12.23], [0.849, 3.398, 10.551], [7.638, 4.477, 6.252], [7.474, 4.766, 10.172], [6.967, 2.122, 9.651], [7.037, 1.801, 5.997], [3.736, 7.984, 9.032], [0.363, 0.841, 12.235], [9.974, 10.111, 9.756], [4.227, 7.091, 6.625], [0.634, 2.072, 6.805], [2.06, 8.692, 7.107], [8.928, 8.368, 12.811], [4.271, 1.532, 12.113], [3.715, 5.567, 10.018], [6.929, 10.259, 12.749], [0.814, 2.269, 11.681], [8.034, 5.868, 13.369], [10.15, 5.696, 7.237], [9.275, 6.728, 12.832], [1.544, 3.213, 7.543], [5.978, 0.838, 9.384], [6.539, 0.26, 5.62], [0.088, 8.867, 8.939], [5.784, 6.479, 8.602], [7.687, 3.846, 7.75], [4.573, 2.698, 7.862], [4.219, 7.78, 12.304], [4.659, 6.828, 9.686], [0.469, 8.68, 7.357], [9.09, 5.178, 6.112], [5.264, 7.329, 11.12], [5.279, 3.87, 8.777], [3.935, 9.356, 12.127], [10.352, 9.984, 6.581], [3.813, 2.715, 14.426], [8.394, 9.776, 12.159], [9.738, 0.863, 8.712], [0.516, 5.364, 15.068], [5.798, 6.813, 6.995], [9.049, 5.209, 10.168], [4.536, 1.378, 8.818], [9.944, 0.983, 7.111], [3.575, 8.362, 7.443], [4.94, 7.614, 13.753], [6.461, 5.6, 6.166], [1.137, 0.716, 13.644], [6.073, 9.755, 6.836], [4.955, 0.122, 13.971], [9.519, 5.755, 8.73], [6.605, 8.215, 6.684], [3.15, 3.108, 7.202], [6.627, 10.364, 8.252], [1.504, 2.949, 9.13], [10.481, 7.232, 6.84], [4.357, 1.14, 21.68], [9.61, 0.379, 16.199], [0.855, 7.861, 23.07], [0.852, 9.115, 21.487], [4.442, -0.069, 17.781], [6.103, 5.277, 21.97], [0.641, 2.495, 17.697], [0.857, 6.39, 21.682], [6.103, 3.902, 23.44], [7.851, 9.117, 21.487], [9.604, 5.278, 21.97], [4.356, 2.61, 23.072], [7.083, 8.106, 15.141], [0.875, 3.589, 19.45], [9.658, 1.059, 18.233], [9.803, 5.049, 19.57], [7.854, 6.393, 21.68], [7.774, 5.111, 17.934], [6.129, 2.56, 19.324], [0.857, 3.864, 21.49], [2.788, 7.98, 18.768], [6.108, 10.287, 19.857], [5.222, 9.024, 15.346], [0.9, 8.838, 19.323], [2.583, 1.082, 18.013], [2.606, 1.462, 23.497], [2.604, 3.903, 23.448], [9.586, 10.249, 19.85], [7.873, 3.65, 19.395], [9.6, 1.463, 23.497], [2.606, 6.714, 23.498], [6.025, 5.069, 19.801], [8.167, 2.489, 17.708], [6.0, 6.241, 17.917], [9.573, 7.756, 19.655], [6.104, 9.154, 23.445], [7.855, 1.145, 21.671], [4.354, 6.392, 21.678], [2.686, 10.257, 19.858], [9.602, 0.027, 21.971], [4.234, 3.781, 19.347], [6.103, 6.711, 23.497], [9.604, 6.713, 23.496], [4.36, 9.116, 21.485], [4.351, 3.865, 21.489], [2.604, 0.028, 21.97], [7.99, 7.752, 17.62], [9.606, 2.492, 19.8], [0.853, 1.14, 21.687], [4.396, 9.097, 19.37], [4.356, 7.861, 23.07], [7.836, 10.387, 18.042], [2.605, 9.154, 23.439], [7.854, 2.611, 23.066], [6.116, 1.254, 17.765], [4.19, 2.465, 17.64], [7.854, 3.869, 21.484], [6.109, 1.46, 23.494], [7.853, 7.862, 23.071], [9.603, 3.905, 23.441], [6.107, 0.025, 21.969], [2.516, 4.917, 19.814], [2.167, 1.281, 16.051], [9.513, 6.458, 18.04], [7.809, 8.917, 19.437], [2.561, 2.418, 19.545], [0.854, 2.613, 23.074], [4.426, 5.006, 17.732], [2.605, 5.275, 21.974], [9.599, 9.154, 23.442], [6.002, 7.765, 19.304], [6.23, 5.177, 15.825], [4.846, 7.607, 16.806], [0.554, 7.654, 17.576], [8.265, 9.398, 16.248], [7.074, 1.476, 14.326], [7.962, 3.892, 16.124], [4.609, 3.709, 16.055], [6.221, 2.564, 16.142], [6.51, 6.427, 14.316], [0.699, 3.808, 14.722], [8.746, 2.585, 14.891], [2.561, 7.573, 16.664], [3.172, 9.213, 15.41], [2.988, 6.719, 12.234], [6.169, 2.986, 13.253], [0.904, 10.374, 18.084], [9.772, 5.405, 16.217], [2.965, 0.576, 14.458], [0.272, 1.97, 15.318], [6.59, 0.017, 15.922], [0.028, 6.367, 13.815]]}, "run_times": ["melt and quench of 2 cells with the learned potential PET-MAD, 64 runs (164 atoms): 2,433 to 5,319 s each on 4 vCPUs (AMD EPYC, Intel Xeon).", "r²SCAN relaxation, 126 runs (164 atoms): 102 to 1,076 s each on 16 vCPUs (AMD EPYC, Intel Xeon).", "HSE06 single point, 4 runs (164 atoms): 652 to 1,494 s each on 16 vCPUs (AMD EPYC, Intel Xeon)."]}